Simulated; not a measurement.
{"film": "amorphous Ga–Zn oxide (Ga:Zn = 1:2)", "defect": "one added H", "method": "Plane-wave PAW DFT in VASP 6.6.1, with the potentials In_d, Ga_d_GW, Zn, O and H, at 450 eV, in a periodic amorphous cell of about 72 metal atoms, made self-consistent at the one k-point (¼, ¼, ¼). Each run begins with a rough one in PBEsol, which in a charged cell gives a BRMIX warning, as it starts from neutral atoms. Every run is a single point at a structure that r²SCAN relaxed in our DFT code, in a cell that a learned potential had quenched. A defect's structure is a minimum from a search about one site. It needn't be the lowest there, nor its charge the stable one. The cell has one defect for about 100 O, and a uniform background cancels any charge. Its O are matched to the perfect film's by the least movement, which also names any vacant site, and a distance from the defect is from the nearest of that site and its H. r²SCAN and LAK are meta-GGAs, and HSE06 is a screened hybrid. A quadrupole coupling, as NMR sees it, is C_Q = eQV_zz/h, where V_zz is the largest principal value in size of the electric field gradient at the nucleus, with the atoms at rest and no spin. η is that tensor's asymmetry, from 0 to 1, and near 1 the sign of C_Q means little. Q is 2.85783 for ²H, −25.58 for ¹⁷O, 772 for ¹¹⁵In, 107 for ⁷¹Ga and 122 for ⁶⁷Zn, in mb (Pyykkö, Mol. Phys. 116, 1328, 2018), the last good to 8%. The cores are frozen, so their polarisation is left out. The atoms described are any H, any hydroxyl's O, the nearest metal to any H on metal and, where electrons are trapped, the nearby metal or pair of metals whose spheres gain most s electrons in r²SCAN. Beside an H, those must also match the metals that hold the electrons in our DFT code. If that leaves no O or no metal, the most changed one is added, which is that within 4 Å whose 1s level the defect moves most, up or down. In, Ga and Zn count as bonded to O within 2.65, 2.35 and 2.5 Å, and to H within 2.45, 2.2 and 2.25, and H to O within 1.3.", "film's_making": "The film is modelled by 7 cubic, periodic and stoichiometric cells of 156 atoms, with no surface and no hydrogen of their own. A learned potential cooled each from a melt, at 30 K/ps from 1,900 to 700 K, at no pressure. Most compositions were cooled more slowly, but those like this one then tend to crystallise. 1 more of this film's cells was dropped for beginning to crystallise. r²SCAN relaxed the cells to zero pressure, though a cube keeps a shear stress of about 1 GPa, and aged them: it put a vacancy (neutral, and +2) or a proton at each O, or a hydride beside each metal atom, relaxed, undid that and relaxed again, and kept any form that was over 0.04 eV lower with no O–O or metal–metal bond. A wider search can still find lower ones. A sputtered or ALD film isn't made so, and its structure may differ.", "known_errors": "Against PySCF's r²SCAN with all electrons in 11 small molecules, the gradients at In, Ga and Zn were on average 10 to 12% too small with the usual potentials, and 2 to 4% with semicore ones, which free the next s and p shells. With either they were about 4% too small at O, and 3% too large at H. In four cells of amorphous InGaZnO₄, semicore potentials raised In's by 10%, Ga's by 9% and Zn's by 4%. No value here is corrected for that. In five defects' cells with the usual potentials, a cutoff of 600 eV or four k-points moved an element's in r²SCAN by under 1% on average. No larger cell was tried, and no second code has repeated a film.", "lab_check": "Against seven measured couplings of Zn, Ga and O in crystalline oxides and hydroxides, r²SCAN's median miss was 20%, which misses our bar of 15%, LAK's 20% and HSE06's 18%. r²SCAN's were 20 to 26% too small at three Ga, 43% at the one Zn, and up to 17% too large at three O. With semicore potentials, which we tried afterwards, its median miss was 18%. We found none at In or H, or in a film.", "series": "Quadrupole couplings: added H atoms in amorphous Ga–Zn oxide (Ga:Zn = 1:2)", "cell": {"name": "cell 6, site 73", "atoms_with_no_defect": "Ga24 Zn48 O84", "side_Å": 12.54, "film's_density_g/cm³": 5.14}, "charge": "+1", "hydrogen_is": "a hydroxyl", "atoms_within_4_Å_of_the_defect_or_described_below,_by_their_numbers_in_this_cell,_xyz_in_Å": "H 156: 0.00 0.00 0.00; O 100: -0.33 -0.51 -0.79; O 138: 0.21 1.10 1.24; Zn 50: -2.14 -1.01 -0.23; Ga 8: 0.68 -0.01 -2.30; Zn 40: 1.02 2.28 0.04; Zn 47: -1.60 1.68 1.29; O 72: 1.92 1.12 -1.49; Ga 2: 1.50 0.54 2.44; O 149: 1.52 -1.32 2.25; O 73: -1.66 -2.23 1.25; O 123: -1.07 2.83 -0.48; Zn 46: 0.12 -2.74 1.40; O 77: -3.10 0.56 0.53; O 146: -0.45 1.21 -3.16; O 120: 2.89 1.37 1.51; O 151: 1.57 -1.46 -2.86; Zn 30: 3.52 0.72 -0.17; Ga 23: -1.47 2.42 -2.24; O 144: -1.83 0.97 3.22; Zn 31: 2.90 -2.24 1.20; O 96: -3.05 -1.96 -1.64; O 89: 3.81 -1.17 -0.18", "nuclei": [{"nucleus": "²H of atom 156", "is": "a hydroxyl's H", "neighbours_(and_how_many_O_each_metal_has)": "nearest O at 0.993 and 1.67 Å; its O has Ga at 1.88 Å (4 O), Zn at 1.96 Å (4 O)", "C_Q_MHz": {"r²SCAN": 0.207, "LAK": 0.205, "HSE06": 0.207}, "η": {"r²SCAN": 0.11, "LAK": 0.12, "HSE06": 0.11}}, {"nucleus": "¹⁷O of atom 100", "is": "a hydroxyl's O", "neighbours_(and_how_many_O_each_metal_has)": "Ga at 1.88 Å (4 O), Zn at 1.96 Å (4 O); H at 0.993 Å", "from_the_defect_Å": 0.99, "in_the_perfect_film": "Ga at 1.83 Å (4 O), Zn at 1.94 Å (4 O), Zn at 2.01 Å (4 O)", "moved_from_there_Å": 0.25, "in_the_perfect_film_in_r²SCAN": {"C_Q_MHz": 3.95, "η": 0.69}, "C_Q_MHz": {"r²SCAN": 5.96, "LAK": 5.74, "HSE06": 6.15}, "η": {"r²SCAN": 0.66, "LAK": 0.79, "HSE06": 0.63}}, {"nucleus": "⁶⁷Zn of atom 46", "is": "the most changed metal within 4 Å", "neighbours": "O at 1.86, 1.93, 2.15 and 2.16 Å; nearest metal Zn at 2.81 Å", "from_the_defect_Å": 3.08, "in_the_perfect_film": "O at 1.92, 1.99, 2.01 and 2.11 Å; nearest metal Zn at 2.75 Å", "moved_from_there_Å": 0.95, "in_the_perfect_film_in_r²SCAN": {"C_Q_MHz": -19.3, "η": 0.89}, "C_Q_MHz": {"r²SCAN": -35.1, "LAK": -35.2, "HSE06": -37.1}, "η": {"r²SCAN": 0.22, "LAK": 0.23, "HSE06": 0.21}}], "other_atoms_within_4_Å": {"columns": "the atom (and its neighbours), its distance from the defect in Å, C_Q in MHz in the perfect film in r²SCAN, the same here in r²SCAN, LAK and HSE06, and η here in r²SCAN", "rows": ["O 138 (GaZn2) 1.67 3.38 -2.59 -2.37 2.76 0.99", "Zn 50 (4 O) 2.37 11.0 6.7 7.0 6.9 0.72", "Ga 8 (4 O) 2.40 16.7 -21.8 -21.7 -22.8 0.12", "Zn 40 (4 O) 2.49 -35.5 -43.9 -44.0 -46.3 0.15", "Zn 47 (4 O) 2.66 41.7 24.5 25.1 24.8 0.62", "O 72 (Ga2Zn2) 2.68 -2.21 2.62 2.51 2.74 0.81", "Ga 2 (4 O) 2.92 -11.2 -12.7 -12.6 -13.3 0.68", "O 149 (GaZn3) 3.02 -2.33 2.52 2.35 -2.65 0.97", "O 73 (GaZn2) 3.05 4.33 4.88 4.42 5.10 0.41", "O 123 (Ga2Zn2) 3.07 2.96 2.86 2.66 3.03 0.83", "O 77 (Zn4) 3.20 2.84 2.34 2.18 2.43 0.44", "O 146 (Ga2Zn) 3.41 5.73 5.61 5.22 5.80 0.54", "O 120 (GaZn2) 3.54 4.60 4.69 4.40 4.78 0.37", "O 151 (GaZn2) 3.58 5.63 5.76 5.33 5.94 0.49", "Zn 30 (4 O) 3.60 23.5 24.5 25.0 25.0 0.31", "Ga 23 (4 O) 3.62 12.2 12.2 12.2 12.8 0.97", "O 144 (Zn4) 3.83 3.73 4.24 4.04 4.34 0.61", "Zn 31 (4 O) 3.86 -17.2 17.9 18.2 18.3 0.91", "O 96 (GaZn2) 3.98 4.71 4.88 4.48 5.09 0.94", "O 89 (GaZn3) 3.99 1.61 1.83 1.78 1.89 0.52"]}, "run_times": ["r²SCAN ground state, with core levels and field gradients, in VASP, 2 runs (156 to 157 atoms): 387 to 522 s each on 16 vCPUs (AMD EPYC, Intel Xeon).", "LAK ground state, with core levels and field gradients, in VASP (157 atoms): 540 s on 16 vCPUs (AMD EPYC).", "HSE06 ground state, with core levels and field gradients, in VASP (157 atoms): 3,027 s on 16 vCPUs (AMD EPYC)."]}